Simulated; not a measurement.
{"material": "amorphous SiO₂/largely crystalline HfO₂ with an oxide layer of 50% Ba and 50% Te", "family": "dipole layers between amorphous silica and largely crystalline hafnia", "design": {"dopant": "Te", "codopant": "Ba", "share": 50}, "added_cations_1e14_per_cm2": {"Ba": 3.63, "Te": 3.63}, "method": "Learned potentials made this structure. NEP89 quenched the two films, and PET-MAD relaxed them, and then, with every mass set to 25 u, melted the middle of the stack at 5000 K, held it at 3200 K for 4.5 ps, cooled it to 1400 K in 9 ps and then to 100 K, and relaxed it. r²SCAN at 500 eV (PAW, Γ point, dipole correction) then relaxed it for up to 12 steps, towards 0.12 eV/Å. Atoms tagged 0 stayed where the potentials put them, and those tagged 2 moved as one body. The undoped stacks' and crystalline oxides' values were calculated beforehand in the DFT code, with the same PAW files. A threshold shift is the vacuum step of a blank, which is the same stack with a layer of HfO₂, less this stack's.", "check_against_measurements": "This method missed its check: for six elements, differences between mean shifts were 0.32 V off, where 0.25 was allowed and predicting no change gives 0.44. That supports a large change's direction, and not its size. The other quantities are unchecked. No measured shift was compared for Ba. No measured shift was compared for Te.", "limits": "There is no silicon channel, gate metal or fixed charge, and the layer was put at the interface by hand. The potentials have no explicit long-range electrostatics. PET-MAD's energies favour large dipoles more than r²SCAN's do, so it probably exaggerates differences between layers. The slab's free faces can set its gap. The melt's height is fixed by an assumed volume for each oxide, which the added thickness mostly repeats.", "note": "This is one small glass. Its step scatters from glass to glass by 0.6 to 1.2 V, depending on the layer, so only the mean of many is a prediction. A state's shares are as the DFT code divides it among the atoms, and another division would give other shares.", "zero_of_the_shifts": "The blank only adds HfO₂ to HfO₂, which should shift nothing, yet its vacuum step lies 0.26 ± 0.05 V from that of the stack with no layer, for an unknown cause. So the zero of these shifts is unsure by about that much, and those from the blank were mostly more negative than the measured ones.", "threshold_shift_of_all_cells_V": {"mean": -1.042, "standard_error": 0.08, "cells": 127, "mean_from_the_stack_with_no_layer": -0.766}, "r2SCAN": {"vacuum_step_hafnia_less_silica_eV": -0.057, "slab_gap_eV": 3.022, "highest_filled_state_shares": {"O": 0.91, "Si": 0.0, "Hf": 0.04, "Ba": 0.0, "Te": 0.04}, "lowest_empty_state_shares": {"O": 0.47, "Si": 0.05, "Hf": 0.0, "Ba": 0.0, "Te": 0.48}, "threshold_shift_V": -1.371, "largest_force_left_eV_per_angstrom": 0.106, "dopants": {"Ba": {"effective_coordination_number": 5.45, "oxygen_bond_angstrom": 2.707, "share_of_its_oxygens_on_Si": 0.27, "share_of_its_oxygens_on_Hf": 0.77}, "Te": {"effective_coordination_number": 3.41, "oxygen_bond_angstrom": 1.931, "share_of_its_oxygens_on_Si": 0.5, "share_of_its_oxygens_on_Hf": 0.36}}, "Si_O_Si_bridges": 43, "oxygens_on_one_Si": 10, "O_O_bonds": 0}, "structure_from_the_learned_potentials": {"cell_angstrom": [10.5, 10.5, 30.0], "elements": "O Si Si Si O O O Si O O O Si Si O Si O Si Si Si O Si O O Si O O O Si Si O O O O O Si O O Si O O Si O O O O Si O O Si O O O O Si O Si O O O Si Si O O Si O O O O O O O O O O O O O O O Hf O O O Hf O O O Hf O O Hf O Hf O O O O Hf O O O Hf O O Hf O O Hf Hf Hf O O O Hf O Hf O O O O O Hf Hf Hf Hf O O O Hf Hf O O Hf O O O Hf Hf Hf O Hf O O O O O Ba Te O O O O Ba Te Ba Ba O O O Te O O O Te", "tags": "00111100000110111001000110100110001110100111110011010100111110001101111012212111111212121221211121122221122121122121221212122111122212221121222111111111111111111111", "positions_angstrom": [[3.377, 3.662, 5.951], [4.443, 4.417, 6.934], [7.341, 6.828, 8.952], [4.525, 1.206, 14.537], [8.866, 4.955, 14.859], [2.166, 6.644, 12.08], [4.053, 10.207, 8.399], [3.452, 9.07, 7.396], [10.32, 10.194, 5.764], [0.429, 7.787, 7.047], [9.6, 4.135, 7.262], [3.284, 0.004, 12.054], [5.197, 0.092, 9.518], [0.727, 4.237, 5.307], [5.027, 4.165, 14.038], [6.508, 1.308, 12.074], [1.462, 7.974, 11.409], [1.226, 7.245, 8.396], [0.24, 4.218, 8.381], [3.799, 4.872, 13.116], [5.361, 7.169, 6.879], [0.87, 9.965, 8.219], [9.397, 2.346, 5.273], [8.084, 9.315, 9.851], [0.827, 1.339, 9.941], [4.699, 8.564, 6.492], [8.039, 2.799, 10.698], [9.644, 3.925, 5.675], [10.428, 0.563, 8.894], [2.58, 9.133, 11.595], [9.047, 0.053, 9.541], [4.219, 6.012, 6.812], [7.773, 5.666, 7.906], [6.551, 6.678, 5.887], [1.486, 2.19, 11.117], [5.332, 3.421, 10.826], [10.088, 4.008, 9.814], [0.819, 9.331, 6.719], [4.877, 4.604, 15.529], [2.749, 7.837, 8.234], [1.814, 3.294, 6.153], [8.411, 8.055, 8.874], [2.182, 1.196, 12.166], [3.95, 0.024, 13.532], [6.538, 4.426, 13.42], [3.697, 6.057, 12.009], [6.019, 4.172, 6.542], [0.948, 5.666, 8.492], [6.493, 2.282, 10.768], [6.028, 1.493, 9.394], [9.992, 1.498, 7.641], [0.211, 8.414, 12.325], [1.41, 1.772, 5.743], [3.994, 3.96, 10.058], [2.364, 9.515, 6.268], [7.235, 5.285, 6.397], [4.831, 7.122, 12.344], [2.624, 3.194, 10.552], [0.878, 7.761, 9.923], [9.375, 3.572, 11.191], [8.0, 5.141, 13.52], [4.112, 3.984, 8.459], [5.928, 7.349, 8.407], [10.37, 1.303, 6.059], [7.087, 6.498, 10.558], [8.426, 1.994, 14.12], [1.483, 3.366, 7.751], [6.456, 9.564, 9.688], [4.362, 0.258, 10.892], [8.95, 4.702, 12.246], [3.848, 5.499, 10.505], [8.346, 4.826, 5.28], [3.733, 1.385, 15.921], [3.374, 5.278, 22.909], [10.373, 0.027, 22.906], [8.765, 1.502, 20.924], [6.873, 7.805, 22.719], [8.299, 5.282, 17.349], [0.825, 2.484, 15.848], [3.206, 7.65, 20.519], [5.085, 6.99, 21.048], [10.271, 6.744, 18.889], [1.845, 10.348, 17.365], [10.374, 3.804, 24.295], [2.998, 6.474, 18.895], [8.622, 2.51, 24.666], [1.656, 1.291, 21.053], [1.624, 1.141, 23.189], [3.579, 9.222, 19.364], [5.123, 7.763, 24.674], [3.374, 3.803, 24.292], [6.526, 9.638, 19.735], [5.125, 1.14, 23.189], [0.54, 1.677, 18.71], [10.496, 6.836, 14.474], [7.098, 1.688, 18.846], [3.372, 2.552, 22.705], [10.378, 7.953, 20.584], [2.628, 3.829, 17.939], [1.627, 4.95, 24.726], [3.374, 0.025, 22.903], [8.624, 6.396, 23.206], [1.623, 2.51, 24.659], [9.346, 9.596, 14.432], [1.448, 5.203, 18.881], [8.624, 10.207, 24.723], [10.374, 5.28, 22.913], [6.901, 7.92, 20.635], [10.373, 9.06, 24.301], [1.936, 10.428, 19.458], [10.402, 8.299, 16.571], [5.124, 2.509, 24.661], [10.366, 2.555, 22.708], [0.099, 2.631, 20.48], [5.124, 4.949, 24.724], [8.568, 5.544, 19.338], [10.365, 7.807, 22.72], [8.621, 7.764, 24.681], [10.104, 4.116, 19.235], [6.872, 2.553, 22.706], [8.346, 10.233, 17.492], [8.623, 1.143, 23.191], [6.64, 2.626, 20.536], [5.126, 6.392, 23.202], [6.875, 3.802, 24.294], [8.704, 9.105, 20.85], [5.058, 1.401, 21.144], [7.741, 4.195, 20.435], [8.27, 0.054, 19.504], [3.374, 9.058, 24.298], [6.876, 5.278, 22.911], [1.625, 10.205, 24.72], [9.714, 6.33, 16.394], [5.123, 10.205, 24.72], [1.621, 7.764, 24.673], [8.626, 4.951, 24.727], [2.159, 2.048, 17.16], [3.478, 2.646, 20.53], [6.874, 9.058, 24.3], [1.795, 3.838, 20.497], [1.624, 6.393, 23.203], [6.875, 0.025, 22.906], [3.371, 7.803, 22.717], [8.682, 6.65, 21.1], [4.62, 2.6, 13.74], [8.297, 8.879, 11.382], [8.848, 2.803, 16.672], [0.434, 8.654, 14.237], [0.21, 2.868, 11.915], [1.469, 6.507, 21.022], [1.566, 9.015, 20.853], [10.374, 9.671, 19.001], [5.089, 5.306, 17.898], [6.718, 7.776, 12.029], [1.205, 4.367, 14.251], [5.213, 10.418, 17.75], [6.059, 0.681, 14.919], [3.318, 1.412, 18.947], [0.722, 5.297, 16.827], [7.542, 0.516, 13.567], [5.021, 3.735, 19.982], [7.699, 6.765, 13.294], [7.028, 6.855, 19.007], [10.287, 10.122, 17.064]]}, "structure_after_r2SCAN": {"cell_angstrom": [10.5, 10.5, 30.0], "elements": "O Si Si Si O O O Si O O O Si Si O Si O Si Si Si O Si O O Si O O O Si Si O O O O O Si O O Si O O Si O O O O Si O O Si O O O O Si O Si O O O Si Si O O Si O O O O O O O O O O O O O O O Hf O O O Hf O O O Hf O O Hf O Hf O O O O Hf O O O Hf O O Hf O O Hf Hf Hf O O O Hf O Hf O O O O O Hf Hf Hf Hf O O O Hf Hf O O Hf O O O Hf Hf Hf O Hf O O O O O Ba Te O O O O Ba Te Ba Ba O O O Te O O O Te", "tags": "00111100000110111001000110100110001110100111110011010100111110001101111012212111111212121221211121122221122121122121221212122111122212221121222111111111111111111111", "positions_angstrom": [[3.377, 3.662, 5.951], [4.443, 4.417, 6.934], [7.333, 6.816, 8.967], [4.275, 1.157, 14.632], [8.687, 4.694, 14.86], [2.091, 6.588, 12.071], [4.053, 10.207, 8.399], [3.452, 9.07, 7.396], [10.32, 10.194, 5.764], [0.429, 7.787, 7.047], [9.6, 4.135, 7.262], [3.188, -0.088, 12.116], [5.147, 0.027, 9.578], [0.727, 4.237, 5.307], [4.842, 4.08, 14.06], [6.36, 1.387, 12.153], [1.31, 7.884, 11.454], [1.226, 7.245, 8.396], [0.24, 4.218, 8.381], [3.736, 4.85, 13.07], [5.361, 7.169, 6.879], [0.87, 9.965, 8.219], [9.397, 2.346, 5.273], [8.069, 9.304, 9.853], [0.841, 1.346, 9.917], [4.699, 8.564, 6.492], [8.006, 2.677, 10.64], [9.644, 3.925, 5.675], [10.428, 0.563, 8.894], [2.298, 9.129, 11.758], [9.063, 0.025, 9.545], [4.219, 6.012, 6.812], [7.773, 5.666, 7.906], [6.551, 6.678, 5.887], [1.489, 2.187, 11.108], [5.333, 3.5, 10.826], [10.042, 3.993, 9.798], [0.819, 9.331, 6.719], [4.659, 4.558, 15.536], [2.749, 7.837, 8.234], [1.814, 3.294, 6.153], [8.408, 8.034, 8.886], [2.203, 1.205, 12.145], [3.832, -0.065, 13.603], [6.382, 4.201, 13.465], [3.625, 6.045, 11.988], [6.019, 4.172, 6.542], [0.948, 5.666, 8.492], [6.422, 2.287, 10.813], [5.857, 1.484, 9.492], [9.992, 1.498, 7.641], [-0.026, 8.09, 12.32], [1.41, 1.772, 5.743], [3.977, 3.981, 10.055], [2.364, 9.515, 6.268], [7.235, 5.285, 6.397], [4.749, 7.143, 12.275], [2.619, 3.188, 10.528], [0.851, 7.758, 9.911], [9.323, 3.483, 11.157], [7.844, 4.922, 13.522], [4.112, 3.984, 8.459], [5.928, 7.349, 8.407], [10.37, 1.303, 6.059], [7.053, 6.475, 10.559], [8.356, 1.63, 14.159], [1.483, 3.366, 7.751], [6.464, 9.578, 9.63], [4.321, -0.045, 10.966], [8.793, 4.535, 12.237], [3.777, 5.517, 10.47], [8.346, 4.826, 5.28], [3.395, 1.239, 15.969], [2.899, 4.914, 22.941], [9.898, -0.337, 22.938], [8.279, 1.181, 20.938], [6.398, 7.441, 22.751], [7.951, 5.038, 17.304], [0.493, 2.278, 15.877], [2.755, 7.31, 20.562], [4.629, 6.641, 21.064], [9.857, 6.45, 18.898], [1.406, 10.051, 17.374], [9.899, 3.44, 24.326], [2.583, 6.136, 18.952], [8.147, 2.146, 24.698], [1.17, 0.925, 21.069], [1.148, 0.776, 23.22], [3.124, 8.878, 19.403], [4.648, 7.398, 24.706], [2.899, 3.438, 24.323], [6.062, 9.273, 19.752], [4.65, 0.776, 23.22], [0.076, 1.372, 18.705], [10.315, 6.594, 14.52], [6.557, 1.309, 18.904], [2.897, 2.187, 22.737], [9.916, 7.615, 20.631], [2.218, 3.507, 18.031], [1.152, 4.586, 24.757], [2.898, -0.34, 22.935], [8.148, 6.032, 23.238], [1.148, 2.146, 24.691], [8.737, 9.09, 14.242], [1.022, 4.89, 18.984], [8.149, 9.843, 24.754], [9.899, 4.916, 22.945], [6.444, 7.565, 20.662], [9.898, 8.696, 24.333], [1.492, 10.072, 19.488], [9.908, 8.078, 16.538], [4.648, 2.145, 24.692], [9.891, 2.191, 22.739], [-0.361, 2.288, 20.501], [4.649, 4.585, 24.756], [8.133, 5.25, 19.305], [9.89, 7.443, 22.752], [8.146, 7.4, 24.713], [9.656, 3.809, 19.286], [6.397, 2.189, 22.738], [7.93, 9.981, 17.514], [8.148, 0.779, 23.223], [6.156, 2.277, 20.59], [4.651, 6.028, 23.234], [6.4, 3.438, 24.326], [8.25, 8.764, 20.861], [4.577, 1.03, 21.173], [7.152, 3.88, 20.227], [7.781, -0.276, 19.526], [2.899, 8.694, 24.33], [6.4, 4.914, 22.943], [1.15, 9.841, 24.751], [9.407, 6.068, 16.425], [4.647, 9.841, 24.752], [1.146, 7.4, 24.705], [8.15, 4.587, 24.758], [1.761, 1.758, 17.218], [3.003, 2.28, 20.597], [6.399, 8.694, 24.332], [1.321, 3.481, 20.56], [1.149, 6.029, 23.234], [6.399, -0.339, 22.938], [2.896, 7.439, 22.749], [8.219, 6.281, 21.112], [4.297, 2.545, 13.814], [8.219, 8.872, 11.38], [8.513, 2.554, 16.694], [-0.038, 8.439, 14.223], [0.185, 2.837, 11.885], [1.004, 6.148, 21.035], [1.098, 8.667, 20.886], [9.937, 9.365, 19.002], [4.679, 4.957, 18.034], [6.695, 7.686, 12.078], [1.113, 4.198, 14.414], [4.751, 10.099, 17.803], [5.837, 0.77, 15.036], [2.863, 1.063, 18.988], [0.413, 5.05, 16.89], [7.207, 0.361, 13.622], [4.519, 3.39, 20.094], [7.545, 6.537, 13.299], [6.589, 6.558, 18.999], [9.861, 9.874, 17.112]]}, "run_times": ["melt and quench of 2 cells with the learned potential PET-MAD, 64 runs (164 atoms): 2,436 to 5,922 s each on 4 vCPUs (AMD EPYC, Intel Xeon).", "r²SCAN relaxation, 127 runs (164 atoms): 134 to 1,048 s each on 16 vCPUs (AMD EPYC, Intel Xeon).", "HSE06 single point, 4 runs (164 atoms): 400 to 877 s each on 16 vCPUs (AMD EPYC, Intel Xeon)."]}